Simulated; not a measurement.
{"series": "decomposition of an adsorbed fragment, as the crystal changes (reaction: SH* → S* + H*; face: (110); cover of the other sites: none; site: two bonded surface atoms; other atom's group: H)", "what_changes": "the crystal", "about": "These values are gathered from the members' own records, and the series may have further members that aren't given here. A pair of members is compared in the methods that have both. The methods disagree on it if two put it in opposite orders, each by more than any stated margin, and it's otherwise too close to tell if one is within that margin. Signs are counted likewise. A percentage is null where the mean size is within the margin. Agreement between methods doesn't show that they're right.", "quantities": [{"quantity": "the barrier from the lowest earlier minimum on the surface to the saddle, in eV", "methods_and_checks": ["Plane-wave PAW DFT on slabs in the DFT code, with no zero-point terms. A learned potential proposed the structures, r²SCAN+rVV10 converged them, and any other method is a single point on those. This sort of step missed our check against measurements. Against a barrier that we estimated from the measured lifetime of SiH₃ on Si(001) and an assumed prefactor, with zero-point terms added and the lowest of our mechanisms, r²SCAN+rVV10 was 0.34 eV too low (36% of its size). On the same structures the error was 0.34 eV (37%) in HSE06-D3(BJ), 0.53 eV (56%) in rev-vdW-DF2, 0.40 eV (43%) in RPBE. RPBE has no dispersion term, so can put a state that dispersion binds, as it does a large adsorbed molecule, far too high. The methods' agreement is therefore also counted without it."], "members": [{"member": "GaAs, at two bonded surface atoms (Ga–SH and As–H)", "r²SCAN+rVV10": 1.92, "HSE06-D3(BJ)": 2.01, "rev-vdW-DF2": 1.83, "RPBE": 1.87, "ωB97M-V": 2.26}, {"member": "GaSb, at two bonded surface atoms (Ga–SH and Sb–H)", "note": "Its own record lists a doubt.", "r²SCAN+rVV10": 1.86, "HSE06-D3(BJ)": 1.97, "rev-vdW-DF2": 1.62, "RPBE": 1.66}, {"member": "InAs, at two bonded surface atoms (In–SH and As–H)", "r²SCAN+rVV10": 0.92, "HSE06-D3(BJ)": 0.99, "rev-vdW-DF2": 0.83, "RPBE": 0.95, "ωB97M-V": 1.22}, {"member": "InP, at two bonded surface atoms (In–SH and P–H)", "r²SCAN+rVV10": 0.56, "HSE06-D3(BJ)": 0.65, "rev-vdW-DF2": 0.5, "RPBE": 0.61, "ωB97M-V": 0.93}], "agreement": {"margin": 0.03, "all methods but RPBE": {"on_each_member's_sign": {"agree": 4, "disagree": 0}, "on_each_pair's_order": {"agree": 6, "disagree": 0}}, "all methods": {"on_each_member's_sign": {"agree": 4, "disagree": 0}, "on_each_pair's_order": {"agree": 6, "disagree": 0}}, "HSE06-D3(BJ) against r²SCAN+rVV10": {"on_each_member's_sign": {"agree": 4, "disagree": 0}, "on_each_pair's_order": {"agree": 6, "disagree": 0}, "mean_difference": 0.09, "mean_absolute_difference_as_percent_of_the_mean_size": 6.8, "mean_absolute_difference_in_changes_between_members_as_percent_of_their_mean_size": 2.4}, "rev-vdW-DF2 against r²SCAN+rVV10": {"on_each_member's_sign": {"agree": 4, "disagree": 0}, "on_each_pair's_order": {"agree": 6, "disagree": 0}, "mean_difference": -0.12, "mean_absolute_difference_as_percent_of_the_mean_size": 9.1, "mean_absolute_difference_in_changes_between_members_as_percent_of_their_mean_size": 10.8}, "ωB97M-V against r²SCAN+rVV10": {"on_each_member's_sign": {"agree": 3, "disagree": 0}, "on_each_pair's_order": {"agree": 3, "disagree": 0}, "mean_difference": 0.337, "mean_absolute_difference_as_percent_of_the_mean_size": 29.7, "mean_absolute_difference_in_changes_between_members_as_percent_of_their_mean_size": 5.1}, "RPBE against r²SCAN+rVV10": {"on_each_member's_sign": {"agree": 4, "disagree": 0}, "on_each_pair's_order": {"agree": 6, "disagree": 0}, "mean_difference": -0.0425, "mean_absolute_difference_as_percent_of_the_mean_size": 6.3, "mean_absolute_difference_in_changes_between_members_as_percent_of_their_mean_size": 16.5}}}, {"quantity": "the largest rise on the whole way from the reactants to the products, any desorption included, in eV", "methods_and_checks": ["Plane-wave PAW DFT on slabs in the DFT code, with no zero-point terms. A learned potential proposed the structures, r²SCAN+rVV10 converged them, and any other method is a single point on those. This sort of step missed our check against measurements. Against a barrier that we estimated from the measured lifetime of SiH₃ on Si(001) and an assumed prefactor, with zero-point terms added and the lowest of our mechanisms, r²SCAN+rVV10 was 0.34 eV too low (36% of its size). On the same structures the error was 0.34 eV (37%) in HSE06-D3(BJ), 0.53 eV (56%) in rev-vdW-DF2, 0.40 eV (43%) in RPBE. RPBE has no dispersion term, so can put a state that dispersion binds, as it does a large adsorbed molecule, far too high. The methods' agreement is therefore also counted without it."], "members": [{"member": "GaAs, at two bonded surface atoms (Ga–SH and As–H)", "r²SCAN+rVV10": 1.92, "HSE06-D3(BJ)": 2.01, "rev-vdW-DF2": 1.83, "RPBE": 1.87, "ωB97M-V": 2.26}, {"member": "GaSb, at two bonded surface atoms (Ga–SH and Sb–H)", "note": "Its own record lists a doubt.", "r²SCAN+rVV10": 1.86, "HSE06-D3(BJ)": 1.97, "rev-vdW-DF2": 1.62, "RPBE": 1.66}, {"member": "InAs, at two bonded surface atoms (In–SH and As–H)", "r²SCAN+rVV10": 0.92, "HSE06-D3(BJ)": 0.99, "rev-vdW-DF2": 0.83, "RPBE": 0.95, "ωB97M-V": 1.22}, {"member": "InP, at two bonded surface atoms (In–SH and P–H)", "r²SCAN+rVV10": 0.56, "HSE06-D3(BJ)": 0.65, "rev-vdW-DF2": 0.5, "RPBE": 0.61, "ωB97M-V": 0.93}], "agreement": {"margin": 0.03, "all methods but RPBE": {"on_each_member's_sign": {"agree": 4, "disagree": 0}, "on_each_pair's_order": {"agree": 6, "disagree": 0}}, "all methods": {"on_each_member's_sign": {"agree": 4, "disagree": 0}, "on_each_pair's_order": {"agree": 6, "disagree": 0}}, "HSE06-D3(BJ) against r²SCAN+rVV10": {"on_each_member's_sign": {"agree": 4, "disagree": 0}, "on_each_pair's_order": {"agree": 6, "disagree": 0}, "mean_difference": 0.09, "mean_absolute_difference_as_percent_of_the_mean_size": 6.8, "mean_absolute_difference_in_changes_between_members_as_percent_of_their_mean_size": 2.4}, "rev-vdW-DF2 against r²SCAN+rVV10": {"on_each_member's_sign": {"agree": 4, "disagree": 0}, "on_each_pair's_order": {"agree": 6, "disagree": 0}, "mean_difference": -0.12, "mean_absolute_difference_as_percent_of_the_mean_size": 9.1, "mean_absolute_difference_in_changes_between_members_as_percent_of_their_mean_size": 10.8}, "ωB97M-V against r²SCAN+rVV10": {"on_each_member's_sign": {"agree": 3, "disagree": 0}, "on_each_pair's_order": {"agree": 3, "disagree": 0}, "mean_difference": 0.337, "mean_absolute_difference_as_percent_of_the_mean_size": 29.7, "mean_absolute_difference_in_changes_between_members_as_percent_of_their_mean_size": 5.1}, "RPBE against r²SCAN+rVV10": {"on_each_member's_sign": {"agree": 4, "disagree": 0}, "on_each_pair's_order": {"agree": 6, "disagree": 0}, "mean_difference": -0.0425, "mean_absolute_difference_as_percent_of_the_mean_size": 6.3, "mean_absolute_difference_in_changes_between_members_as_percent_of_their_mean_size": 16.5}}}, {"quantity": "the reaction energy, in eV", "methods_and_checks": ["Plane-wave PAW DFT on slabs in the DFT code, with no zero-point terms. A learned potential proposed the structures, r²SCAN+rVV10 converged them, and any other method is a single point on those. This sort of step missed our check against measurements. Against a barrier that we estimated from the measured lifetime of SiH₃ on Si(001) and an assumed prefactor, with zero-point terms added and the lowest of our mechanisms, r²SCAN+rVV10 was 0.34 eV too low (36% of its size). On the same structures the error was 0.34 eV (37%) in HSE06-D3(BJ), 0.53 eV (56%) in rev-vdW-DF2, 0.40 eV (43%) in RPBE. RPBE has no dispersion term, so can put a state that dispersion binds, as it does a large adsorbed molecule, far too high. The methods' agreement is therefore also counted without it."], "members": [{"member": "GaAs, at two bonded surface atoms (Ga–SH and As–H)", "r²SCAN+rVV10": 0.58, "HSE06-D3(BJ)": 0.6, "rev-vdW-DF2": 0.45, "RPBE": 0.55, "ωB97M-V": 0.65}, {"member": "GaSb, at two bonded surface atoms (Ga–SH and Sb–H)", "note": "Its own record lists a doubt.", "r²SCAN+rVV10": 0.42, "HSE06-D3(BJ)": 0.48, "rev-vdW-DF2": 0.34, "RPBE": 0.41}, {"member": "InAs, at two bonded surface atoms (In–SH and As–H)", "r²SCAN+rVV10": 0.74, "HSE06-D3(BJ)": 0.79, "rev-vdW-DF2": 0.69, "RPBE": 0.81, "ωB97M-V": 0.9}, {"member": "InP, at two bonded surface atoms (In–SH and P–H)", "r²SCAN+rVV10": 0.4, "HSE06-D3(BJ)": 0.43, "rev-vdW-DF2": 0.36, "RPBE": 0.47, "ωB97M-V": 0.52}], "agreement": {"margin": 0.03, "all methods but RPBE": {"on_each_member's_sign": {"agree": 4, "disagree": 0}, "on_each_pair's_order": {"agree": 5, "disagree": 0, "too_close_to_tell": 1}}, "all methods": {"on_each_member's_sign": {"agree": 4, "disagree": 0}, "on_each_pair's_order": {"agree": 5, "disagree": 1}}, "HSE06-D3(BJ) against r²SCAN+rVV10": {"on_each_member's_sign": {"agree": 4, "disagree": 0}, "on_each_pair's_order": {"agree": 5, "disagree": 0, "too_close_to_tell": 1}, "mean_difference": 0.04, "mean_absolute_difference_as_percent_of_the_mean_size": 7.5, "mean_absolute_difference_in_changes_between_members_as_percent_of_their_mean_size": 11.9}, "rev-vdW-DF2 against r²SCAN+rVV10": {"on_each_member's_sign": {"agree": 4, "disagree": 0}, "on_each_pair's_order": {"agree": 5, "disagree": 0, "too_close_to_tell": 1}, "mean_difference": -0.075, "mean_absolute_difference_as_percent_of_the_mean_size": 14.0, "mean_absolute_difference_in_changes_between_members_as_percent_of_their_mean_size": 25.4}, "ωB97M-V against r²SCAN+rVV10": {"on_each_member's_sign": {"agree": 3, "disagree": 0}, "on_each_pair's_order": {"agree": 3, "disagree": 0}, "mean_difference": 0.117, "mean_absolute_difference_as_percent_of_the_mean_size": 20.3, "mean_absolute_difference_in_changes_between_members_as_percent_of_their_mean_size": 26.5}, "RPBE against r²SCAN+rVV10": {"on_each_member's_sign": {"agree": 4, "disagree": 0}, "on_each_pair's_order": {"agree": 5, "disagree": 0, "too_close_to_tell": 1}, "mean_difference": 0.025, "mean_absolute_difference_as_percent_of_the_mean_size": 8.4, "mean_absolute_difference_in_changes_between_members_as_percent_of_their_mean_size": 32.2}}}]}